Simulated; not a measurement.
{"formula": "Zn3Te2Se", "space_group": "Cc", "property": "piezoelectric response", "method": {"name": "r²SCAN+rVV10, from the Berry phases and stresses of strained cells, the Born charges and the vibrations at Γ, at 0 K, with the response to a field in r²SCAN", "program": "dft", "known_error": "In our tests of r²SCAN on three crystals like wurtzite, d₃₃ was 2 to 20% from the measured one, and a soft crystal's coefficients, or those whose electrons' and atoms' parts largely cancel, can be much further off."}, "notes": ["The coefficients are the independent ones of one domain, in Voigt's notation, with x along a and y in the plane of a and b. e is for a held strain, and d for a free crystal.", "The values leave out spin–orbit coupling.", "The remaining notes are on the crystal's structure and ground state.", "The gap in r²SCAN+rVV10 is typically 20 to 30% too narrow, by our tests.", "With spin–orbit coupling a gap in r²SCAN+rVV10 is usually too narrow, so it needn't be nearer the real one than the gap without."], "caution": "Some of these results are doubtful; see the notes after them.", "values": {"largest_longitudinal_e_C_per_m2": 0.05, "largest_longitudinal_d_pC_per_N": 0.6, "largest_shear_d_pC_per_N": 1.0, "size_of_hydrostatic_d_pC_per_N": 0.1, "largest_longitudinal_g_mV_m_per_N": 6.8, "largest_thickness_coupling_k2_percent": 0.0, "largest_shear_thickness_coupling_k2_percent": 0.0, "largest_clamped_film_e31f_C_per_m2": 0.04, "largest_harvesting_figure_GPa": 0.0, "e_C_per_m2": {"e11": -0.03, "e12": 0.03, "e13": 0.0, "e15": -0.02, "e24": -0.02, "e26": 0.03, "e31": -0.01, "e32": -0.01, "e33": 0.05, "e35": 0.0}, "d_pC_per_N": {"d11": -0.4, "d12": 0.4, "d13": 0.0, "d15": -0.7, "d24": -0.3, "d26": 0.8, "d31": -0.2, "d32": -0.3, "d33": 0.6, "d35": 0.0}, "elastic_constants_GPa": {"C11": 98.9, "C12": 39.3, "C13": 32.4, "C22": 98.6, "C23": 32.7, "C33": 105, "C44": 23.2, "C55": 23.1, "C66": 29.8, "C15": 9.2, "C25": -9.2, "C35": -0.1, "C46": -9.2}}, "structure": {"cell": {"a": 7.269, "b": 12.589, "c": 7.265, "beta": 109.43}, "sites": [["Zn", "4a", 0, 0.0751, 0], ["Zn", "4a", 0.0044, 0.2396, 0.5187], ["Zn", "4a", 0.0268, 0.4165, 0.0199], ["Te", "4a", 0.3847, 0.0846, 0.1374], ["Te", "4a", 0.3854, 0.253, 0.6371], ["Se", "4a", 0.3853, 0.42, 0.1382]], "relaxed_in": "r²SCAN+rVV10", "starting_structure": "a calculated one from the Alexandria database"}, "ground_state": {"method": "r²SCAN+rVV10", "program": "dft", "energy_above_hull_meV_per_atom": 13, "magnetic_order": "none"}, "notes_on_the_results": {"notes": ["The longitudinal e is largest in size along (x, y, z) = (−0.02, 0.00, 1.00), at +0.05 C/m². Of that, +0.77 comes from the electrons with the atoms held, and −0.72 from the atoms' shifts.", "A plate's most nearly longitudinal thickness vibration has a coupling k² of under 0.1%, however the plate is cut. A shear thickness vibration's k² is under 0.1% in any cut.", "In a film that its substrate holds in the plane, the transverse coefficient e₃₁,f, which is the charge on its faces for a stretch in the plane, is up to 0.04 C/m² in size, with the film's normal along (x, y, z) = (−0.82, 0.00, 0.57). The harvesting figure e₃₁,f²/ε is under 0.1 GPa.", "In size, the largest longitudinal d is 0.6 pC/N, along (x, y, z) = (−0.01, 0.00, 1.00). The largest voltage coefficient g of a plate with electrodes on its faces, which is d over the free crystal's permittivity, both along its normal, is 6.8 mV m/N, along (x, y, z) = (−0.01, 0.00, 1.00). The largest shear coefficient of any cut is 1.0 pC/N in size, with the field along (x, y, z) = (−0.82, 0.00, 0.57), and the shear in the plane normal to the field. The hydrostatic coefficient, which is the polarisation that an equal pressure on all sides gives, is 0.1 pC/N in size.", "No total e here reaches 0.1 C/m², and two programs' values can differ by 0.02 C/m², so e and the figures that follow from it are rough."]}, "run_times": {"this_property": ["r²SCAN+rVV10 finite-difference Γ-point phonons with their ground state (12 atoms, 60 k-points): 6.8 min on 4 vCPUs (AMD EPYC 9R45).", "r²SCAN DFPT permittivity and Born charges with their ground state (12 atoms, 60 k-points, 5×5×5 k-mesh for the density and further k-points of its own for the field's response): 9.6 min on 4 vCPUs (Intel Xeon).", "r²SCAN+rVV10 single point with Berry-phase polarisation, 9 runs (12 atoms, 5×5×5 k-mesh): 56 s to 1.7 min each on 16 vCPUs (AMD EPYC), summing to 12 min.", "Together these used 4.2 vCPU-hours."]}}